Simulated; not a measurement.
{"formula": "K2ZnH4", "space_group": "Pnma", "property": "large polarons", "method": {"name": "r²SCAN, by Fröhlich's model and Feynman's solution of it, from the band masses, the Born charges and the vibrations at Γ", "program": "dft", "known_error": "In our tests on six simple semiconductors and halides, the electrons' coupling lay within 20% of the value that follows from measurements in five (listed by Devreese, arXiv:cond-mat/0004497) and was half of it in CuCl (whose measured phonon we took from memory), and holes, edges of d or f bands and compounds of Pb, Bi or Po weren't tested."}, "notes": ["Masses are in electron masses, at the polar phonons' energy from each band edge, and α is the Fröhlich coupling. The model leaves out short-range forces, which can trap a carrier whatever its α.", "Here k is in the reciprocal vectors of the cell that is given.", "The remaining notes are on the crystal's structure and ground state.", "The gap in r²SCAN is typically 20 to 30% too narrow, by our tests."], "caution": "Some of these results are doubtful; see the notes after them.", "structure": {"cell": {"a": 7.74, "b": 5.769, "c": 10.156}, "sites": [["K", "4c", 0.0159, 0.25, 0.186], ["K", "4c", 0.3411, 0.25, 0.9064], ["Zn", "4c", 0.2621, 0.25, 0.5813], ["H", "4c", 0.194, 0.25, 0.4276], ["H", "4c", 0.4729, 0.25, 0.5906], ["H", "8d", 0.1842, 0.0181, 0.6534]], "relaxed_in": "r²SCAN", "starting_structure": "a calculated one from the Materials Project"}, "values": {"electron_frohlich_coupling": null, "electron_polaron_binding_meV": null, "electron_polaron_mass_m_e": null, "hole_frohlich_coupling": 5.28, "hole_polaron_binding_meV": 302, "hole_polaron_mass_m_e": null, "mean_longitudinal_polar_phonon_meV": 53}, "ground_state": {"method": "r²SCAN", "program": "dft", "energy_above_hull_meV_per_atom": 0, "magnetic_order": "none"}, "notes_on_the_results": {"notes": ["ε∞ is 2.89 and ε₀ is 7.38, and 1/ε∞ − 1/ε₀, as a mean over directions, is 0.210. The longitudinal polar modes that screen most lie between 19 and 192 meV. One mean stands for them only roughly.", "Electrons, at a point near k = (0, 0.37, 0): the conductivity mass is 0.73, and α uses ⟨√m⟩² = 0.80. Summed over the polar modes, α is 3.33, and with a mean phonon of 53 meV the length √(ħ/2mω) is 9.5 Å. The polaron is bound by 185 meV, and its mass is 1.7. By direction and band, the masses run from about 0.54 to 2.2 or more, so one mass stands for them only roughly. None of these numbers for the electrons counts as a value, since in r²SCAN another valley at the zone-boundary point k = (0, 0.5, 0.5), or a flat stretch of the band, lies within 0.05 eV of their edge, and the model leaves that out.", "Holes, at a point near k = (0, 0.2, 0): the conductivity mass is 1.8, and α uses ⟨√m⟩² = 2.0. Summed over the polar modes, α is 5.28, and with a mean phonon of 53 meV the length √(ħ/2mω) is 6.0 Å. The polaron is bound by 302 meV, and its mass is 11. With the band's anisotropy, the coupling is taken to add to the polaron's mass as α = 5.82 would in a round band. By direction and band, the masses run from about 1.1 to 3.9 or more, so one mass stands for them only roughly. The polaron's mass counts as no value, since at so strong a coupling it rises steeply with any error in α, and the carrier may trap itself."]}, "run_times": {"this_property": ["r²SCAN DFPT Γ-point phonons, permittivity and Born charges with their ground state (28 atoms, 24 k-points, further k-points of its own for the field's response): 58 s on 16 vCPUs (AMD EPYC).", "r²SCAN single point with band energies, 2 runs (28 atoms, 24 k-points): 16 s (bands at 98 k-points) and 20 s (bands at 99 k-points) on 16 vCPUs (AMD EPYC).", "r²SCAN single point with band energies, 4 runs (28 atoms, 24 k-points): from 9 s (bands at 1 k-point) to 18 s (bands at 11 k-points) on 4 vCPUs (AMD EPYC), summing to 56 s.", "Together these used 29 vCPU-minutes."]}}